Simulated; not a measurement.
{"formula": "V4AuGeN2", "space_group": "P-6m2", "property": "magnetic ordering temperature, exchange couplings and magnons", "method": {"name": "r²SCAN linear response, with a classical Monte Carlo", "program": "The DFT code and UppASD 6.0.2"}, "notes": ["The spins are turned slightly, with all the electrons free to relax, and the energy is mapped on E = −Σ J e·e over pairs of unit vectors, so a positive J favours parallel spins.", "The Curie–Weiss temperature is much rougher than an ordering temperature, and can have the wrong sign where couplings compete.", "A coupling's neighbours are the number of such pairs that an atom of its first site has, on average.", "An element's sites are numbered as they come in the structure.", "The values leave out spin–orbit coupling.", "The remaining notes are on the crystal's structure and ground state.", "r²SCAN can give a metal moments that are too large, or that the real one lacks, and can choose the wrong order."], "caution": "Some of these results are doubtful; see the notes after them.", "structure": {"cell": {"a": 2.981, "c": 12.611}, "sites": [["V", "2g", 0, 0, 0.3399], ["V", "2h", "1/3", "2/3", 0.1761], ["Au", "1a", 0, 0, 0], ["Ge", "1d", "1/3", "2/3", 0.5], ["N", "2i", "2/3", "1/3", 0.2567]], "relaxed_in": "r²SCAN", "starting_structure": "a calculated one from the Open Quantum Materials Database"}, "values": {"curie_temperature_K": 356, "mean_field_temperature_K": 530, "curie_weiss_temperature_K": -761, "model_keeps_the_order": true, "magnon_bandwidth_meV": 405, "mean_spins_with_what_they_induce_μB": {"V1": 1.05, "V2": 1.09}, "chief_couplings": [{"pair": "V1–V2", "distance_Å": 2.69, "neighbours": 3, "spins": "opposed", "J_meV": -33.6}, {"pair": "V1–V2", "distance_Å": 4.01, "neighbours": 3, "spins": "opposed", "J_meV": -15.5}, {"pair": "V1–V2", "distance_Å": 5.0, "neighbours": 6, "spins": "opposed", "J_meV": -1.7}, {"pair": "V1–V1", "distance_Å": 2.98, "neighbours": 6, "spins": "parallel", "J_meV": -6.7}, {"pair": "V1–V1", "distance_Å": 4.04, "neighbours": 1, "spins": "parallel", "J_meV": 46.6}, {"pair": "V2–V2", "distance_Å": 2.98, "neighbours": 6, "spins": "parallel", "J_meV": -6.5}, {"pair": "V2–V2", "distance_Å": 5.16, "neighbours": 6, "spins": "parallel", "J_meV": -3.4}, {"pair": "V2–V2", "distance_Å": 5.35, "neighbours": 6, "spins": "parallel", "J_meV": 2.2}]}, "ground_state": {"method": "r²SCAN", "program": "dft", "energy_above_hull_meV_per_atom": 77, "magnetic_order": "ferrimagnetic"}, "notes_on_the_results": {"notes": ["In this calculation it is a metal. The moment on Au (0.12 μB) counts as induced, and not as a spin. Induced moments are by Hirshfeld's partitioning.", "All of one atom's couplings add up to: V1 +145, V2 +128 meV. In such a sum each counts as positive where it favours this order. The model fades them out between 12 and 24 Å, and each sum is of the faded ones, though the chief couplings are given whole. In the model, parallel spins lie 167 meV per spin above this order, with the structure held.", "In the model this order is stable against every small turn, so no spiral, canting or other order lies lower.", "Moments this small change their size as they turn, which the model leaves out, so the temperatures may be wrong by a factor of two or more. Couplings that oppose this order cancel 43% of those that favour it. The Monte Carlo's figure is sensitive to errors in that share. In a ferrimagnet the Curie–Weiss temperature describes only the susceptibility far above the transition, and says little about the transition itself.", "The magnons are from linear spin-wave theory without anisotropy, and the long waves' energy doesn't go as the square of their wavevector, so no stiffness is given for them. The higher magnons would be broadened by the electrons' spin flips. The model holds these small moments at a fixed size, so its magnons may be far off.", "The response is on a k-mesh of 1,156 points, with a smearing of 0.1 eV.", "A metal's distant couplings converge slowly. In our test on 142 metals of up to 16 atoms, by the force theorem, a k-mesh 1.5 times as fine, with the couplings faded out by 36 Å, changed the mean-field temperature by a median 1%. It changed those stiffnesses and magnon speeds that we would give as values by a median 3%, and one in ten by over 14%, and it reversed the order's stability against small turns in 9 of the metals."]}, "run_times": {"this_property": ["r²SCAN single point (8 atoms, 243 k-points, spin-polarised, light settings): 10 s on 4 vCPUs (Intel Xeon).", "r²SCAN single point with exchange couplings (8 atoms, 1,156 k-points, spin-polarised): 21 min on 8 vCPUs (Intel Xeon).", "UppASD, classical Heisenberg Monte Carlo temperature scan with the model's ground state and spin waves (4 spins and 4,740 couplings per cell, supercells of some thousands of spins): 10 min on 4 vCPUs (AMD EPYC).", "Together these used 3.5 vCPU-hours."]}}